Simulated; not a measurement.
{"formula": "Cd(XeF2)(BF4)2", "space_group": "P2_1/c", "property": "effective masses", "method": {"name": "r²SCAN+rVV10 without spin–orbit coupling or phonons, as the bare bands' conductivity masses, averaged over each edge's carriers at 300 K", "program": "The DFT code and BoltzTraP2 26.3.1", "known_error": "We have no test on bands as narrow as its holes', whose masses depend strongly on the functional, and whose real carriers often hop as small polarons, while in our tests the electrons' masses of 12 semiconductors were 8% off HSE06's."}, "notes": ["The layers lie in the bc plane.", "A carrier's mass is the harmonic mean over directions.", "The distance to the next band is the least at one k-point, among the states within 0.1 eV of the edge.", "A density-of-states mass gives the effective density of states at 300 K, and can lie under the conductivity mass where a band isn't parabolic.", "Spin–orbit coupling on its heavy atoms can change the masses markedly.", "Values are capped at 50 mₑ. A heavier mass is only rough, and the interpolation's noise can make it far too light.", "Coordinates of k are in the reciprocal axes of the conventional cell.", "The remaining notes are on the crystal's structure and ground state.", "The gap of a halide in r²SCAN+rVV10 is typically 25 to 35% too narrow, by our tests.", "With spin–orbit coupling a gap in r²SCAN+rVV10 is usually too narrow, so it needn't be nearer the real one than the gap without."], "caution": "The crystal's structure or ground state is in some doubt; see the notes after the results.", "structure": {"cell": {"a": 10.478, "b": 9.035, "c": 8.573, "beta": 110.16}, "sites": [["Cd", "4e", 0.1375, 0.0358, 0.3445], ["B", "4e", 0.0776, 0.7209, 0.5233], ["B", "4e", 0.2102, 0.0996, 0.7865], ["Xe", "4e", 0.4517, 0.7083, 0.8484], ["F", "4e", 0.0334, 0.6701, 0.1106], ["F", "4e", 0.0353, 0.1534, 0.0915], ["F", "4e", 0.0725, 0.0817, 0.7714], ["F", "4e", 0.1567, 0.6154, 0.6339], ["F", "4e", 0.1586, 0.7087, 0.9455], ["F", "4e", 0.2208, 0.0916, 0.626], ["F", "4e", 0.2503, 0.244, 0.8508], ["F", "4e", 0.2915, 0.5037, 0.3887], ["F", "4e", 0.3582, 0.5324, 0.922], ["F", "4e", 0.4604, 0.1252, 0.2226]], "relaxed_in": "r²SCAN+rVV10", "starting_structure": "a measured one from the Crystallography Open Database"}, "values": {"electron_mass_mₑ": 3.0, "electron_masses_by_direction_mₑ": {"along b": 1.5, "along c": 3.1, "normal to the bc plane": "over 50"}, "electron_mass_within_layers_mₑ": 2.0, "electron_density_of_states_mass_mₑ": 4.2, "effective_density_of_conduction_states_at_300_K_per_cm3": 2.1e+20, "conduction_bottom_at": "Γ", "distance_to_the_next_conduction_band_eV": 0.1, "hole_mass_mₑ": 14, "hole_masses_by_direction_mₑ": {"along b": 7.2, "along c": 12, "normal to the bc plane": "over 50"}, "hole_mass_within_layers_mₑ": 9.1, "hole_density_of_states_mass_mₑ": 9.7, "effective_density_of_valence_states_at_300_K_per_cm3": 7.6e+20, "valence_top_at": "zone-boundary point k = (0.5, 0, 0)", "distance_to_the_next_valence_band_eV": 0.0}, "ground_state": {"method": "r²SCAN+rVV10", "program": "dft", "energy_above_hull_meV_per_atom": 3, "magnetic_order": "none"}, "notes_on_the_results": {"notes": ["Electrons, whose edge lies at Γ: 1.47 mₑ along b, 3.12 along c and over 1200 normal to the bc plane, with a harmonic mean of 3.00. Within the layers the mass runs from 1.47 mₑ along b to 3.12 along c, with a harmonic mean of 2.00. Their density-of-states mass, with all bands and valleys, is 4.17 mₑ. At the edge's own wavevector, the next band lies 0.33 eV higher. Among the states within 0.1 eV of the edge, that vertical distance falls to about 0.10 eV.", "The valence band comes within 0.02 eV of its top at Γ too.", "Holes, whose edge lies at the zone-boundary point k = (0.5, 0, 0): 7.17 mₑ along b, 12.3 along c and 960 normal to the bc plane, with a harmonic mean of 13.5. Within the layers the mass runs from 7.17 mₑ along b to 12.3 along c, with a harmonic mean of 9.06. Their band comes within 0.02 eV of that edge at Γ, where the gap counts as direct. Their density-of-states mass, with all bands and valleys, is 9.69 mₑ. At the edge's own wavevector, the next band lies 0.09 eV lower. Among the states within 0.1 eV of the edge, that vertical distance falls to zero.", "The remaining notes are on the crystal's structure and ground state.", "The ground state's band edges weren't searched for again with spin–orbit coupling, so its gap with that may be too wide."]}, "run_times": {"this_property": ["r²SCAN+rVV10 single point with band energies, 6 runs (56 atoms, 18 k-points): from 7 s (bands at 1 k-point) to 1.7 min (bands at 255 k-points) on 16 vCPUs, summing to 5.8 min.", "BoltzTraP2, band interpolation and Boltzmann transport (56 atoms, 12 bands, 431 irreducible k-points): 5 s on 4 vCPUs (AMD EPYC).", "Together these used 93 vCPU-minutes."]}}